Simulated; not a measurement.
{"formula": "Ca2SnO4", "space_group": "Pbam", "property": "point defect", "of": {"defect": "F on O's site", "site": ["O", "4h", 0.1357, 0.8073, 0.5]}, "method": {"name": "r²SCAN supercell at one k-point, searched from several starting structures in PBEsol, corrected for its size, and set against HSE06's band edges, with the energies of the states that are stable or nearly so from a larger supercell of 224 atoms", "program": "VASP 6.6.1, with our DFT code for the band edges and the permittivity, and pydefect 0.10.1 for the correction", "known_error": "Twenty donors' levels were 0.15 eV from measured ones on average, but the seven deeper than 0.1 eV were 0.4 off and the worst 1.4; formation energies were 0.5 eV off for Schottky and Frenkel pairs, nearly all in halides, and a like calculation of neutral oxygen vacancies was 0.8 eV off; those tests had no larger supercell."}, "notes": ["Only the nearest neighbours are listed, so longer bonds may be left out. An element's sites are numbered in the order in which the structure lists them. HSE06 often makes so wide a gap too narrow, by a few tenths of an eV or, in the widest, by over 2 eV, so levels may lie further from one edge or both than is given, and one just inside the true gap may be missed. The edges' error also passes into the formation energies of charged states, and of those with a shallow or localised carrier.", "The remaining notes are on the crystal's structure and ground state.", "The gap in r²SCAN is typically 20 to 30% too narrow, by our tests."], "caution": "Some of these results are doubtful; see the notes after them.", "structure": {"cell": {"a": 5.743, "b": 9.717, "c": 3.266}, "sites": [["Ca", "4g", 0.0702, 0.3184, 0], ["Sn", "2b", 0, 0, 0.5], ["O", "4g", 0.2274, 0.0483, 0], ["O", "4h", 0.1357, 0.8073, 0.5]], "relaxed_in": "r²SCAN", "starting_structure": "a measured one from the Crystallography Open Database"}, "values": {"host_band_gap_eV": 4.5, "stable_charges": null, "transition_levels": [{"charges": "+1/0", "above_valence_band_eV": null, "below_conduction_band_eV": null}, {"charges": "0/-1", "above_valence_band_eV": null, "below_conduction_band_eV": null}], "formation_energy_with_fermi_level_at_valence_band_top_eV": {"+1": -2.33, "0": null, "-1": 6.0}, "formation_energy_with_fermi_level_in_mid_gap_eV": -0.08, "growth_for_these_energies": {"favours_the_defect": "most", "chemical_potentials_from_elements_at_0_K_eV": {"F": -4.53, "O": -2.94}, "in_equilibrium_with": ["elemental Sn", "solid CaF₂ from the Materials Project"]}, "unpaired_electrons": {"+1": 0, "0": 1, "-1": 0}}, "ground_state": {"method": "r²SCAN", "program": "our DFT code", "energy_above_hull_meV_per_atom": 0, "magnetic_order": "none"}, "notes_on_the_results": {"notes": ["Charges from +1 to −1 were calculated, in a supercell of 84 atoms whose images lie 11.3 Å apart. There, at one mean-value k-point, away from Γ, VASP relaxed 24 defect structures with PBEsol, and then, with r²SCAN, the best at each charge that the defect held. A relaxation stops, often at its first step in the second functional, once it is predicted to gain under 4 meV more in the first or 8 meV in the second, and that gain is counted. One that runs out of steps may have up to 50 meV left. The size correction (after Kumagai and Oba) uses a static permittivity of 10.6 to 12.8 by axis. Each of two sites of O had its own search through the charges. The numbers here are for the site O2, on which the defect costs least in r²SCAN, to within 0.05 eV, at a charge of 0.", "Aligned by the mean electrostatic potential, HSE06's valence-band top lies 0.72 eV below r²SCAN's, and its conduction-band bottom 0.25 eV above r²SCAN's, whose gap is 3.52 eV with the supercell's settings. These values leave out spin–orbit coupling, which hardly changes the ground state's gap. Unless it is said below, a deep level stays put while those edges move, so its depth changes by that edge's shift.", "With r²SCAN, VASP also relaxed the states that are stable or nearly so in a larger supercell, of 224 atoms whose images lie 15.0 Å apart, and corrected them likewise. That changed their energies by +0.02 eV at +1, 0.00 eV at 0 with the electron trapped and +0.02 eV at −1. The results include those changes, while the structures, the relaxation that follows a capture and any other state's energy are the first cell's. Counting from the valence-band top, the first cell alone gave (+1/0) at 3.91 eV; (0/−1) unsettled at 4.43 eV. Not all of that is settled.", "The charges' crossing (+1/−1) lies 4.17 eV above the valence-band top.", "At a charge of +1, it has 1 Sn at 2.22 Å and 4 Ca at 2.42 Å, where O had 1 Sn at 2.03 Å and 4 Ca at 2.35 Å. At a charge of −1, it has 4 Ca at 2.29 to 2.35 Å, 3 O at 2.63 to 2.68 Å and 1 Sn at 2.71 Å, where O had 1 Sn at 2.03 Å and 4 Ca at 2.35 Å, and lies 0.7 Å off the site. At a charge of 0 the defect has the localised electron. 40% of its orbital is on one Sn, with 40% in all on four O nearby. The Sn's 5 bonds to O, of 1.99 to 2.09 Å, lengthen by between 0.03 and 0.16 Å, and its bond to F, of 2.22 Å, lengthens by 0.31 Å.", "The following capture's numbers are only for information, and aren't settled, since the energy of one of its two charges isn't. At a charge of 0 the defect can capture a hole from the valence-band top, which frees 3.89 eV. The atoms then move, by 2.4 amu^½ Å in mass-weighted distance, and give 1.58 eV to phonons, so the emission peaks at 2.30 eV. Of that relaxation, 0.35 eV is the correction for the cell's size, mostly for the ions' polarisation beyond it. The motion and its forces are only those within the cell. By the forces that set off that motion, the phonons' mean energy is 52 meV, and so the Huang–Rhys factor is 31. That makes the band 0.67 eV wide at half its height in the cold, and 0.77 eV at 300 K. The two states' parabolas cross 0.84 eV up, which is the classical barrier to capture without light. Any error in HSE06's gap passes into these energies.", "The levels on the other site are only for information, and are from r²SCAN's energies in the first supercell, counted from HSE06's valence-band top. On O1 it costs 0.05 eV more in mid-gap, and has (+1/0) at 3.93 eV; (0/−1) unsettled at 4.38 eV.", "At a charge of 0 the electron is loosely trapped. In our tests such ones came out up to 1.1 eV deeper than in HSE06, so that charge's energy and levels aren't settled.", "These numbers aren't settled, and are only for information. The charges that came out stable are +1, 0 and −1. With the Fermi level at the valence-band top, the formation energy came out at 1.56 eV at a charge of 0. A localised carrier's energy is from an orbital of the distorted cell without it, and moves with its band edge from r²SCAN to HSE06. Counted from the valence-band top, the runs put the level (+1/0) at 3.89 eV and the level (0/−1) at 4.45 eV.", "F₂ and O₂ are taken as no richer than at 1000 K and 1 bar, and all else is at 0 K. With the Fermi level less than 2.33 eV above the valence-band top its energy is below zero, so it would form until it had pushed the Fermi level back."]}, "run_times": {"this_property": ["Our DFT code, r²SCAN single point (14 atoms, 60 k-points): 6 s on 4 vCPUs (Intel Xeon 6975P-C).", "Our DFT code, HSE06 single point with band energies (14 atoms, 30 k-points, bands at 7 k-points): 50 s on 16 vCPUs (AMD EPYC).", "Our DFT code, r²SCAN single point with band energies (14 atoms, 135 k-points, bands at 4 k-points): 12 s on 4 vCPUs (AMD EPYC).", "Our DFT code, r²SCAN DFPT Γ-point phonons, permittivity and Born charges with their ground state (14 atoms, 60 k-points, further k-points of its own for the field's response): 73 s on 4 vCPUs (Intel Xeon).", "pydefect, finite-size charge corrections, 31 runs: 2 to 4 s each on 4 vCPUs, summing to 68 s.", "Its runs, timed or not, include those on the perfect crystal, and any on an element, but not those behind its hull of competing phases."]}}